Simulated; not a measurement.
{"formula": "Sr3MgGeN4", "space_group": "Pnna", "property": "spin–orbit splittings at the band edges", "method": {"name": "r²SCAN with spin–orbit coupling", "program": "dft", "known_error": "In our tests on 11 semiconductors with no atom heavier than tellurium, r²SCAN's split-off energies were typically 5% under the measured ones (in Carrier and Wei, arXiv:cond-mat/0403409), while its gaps are usually too narrow, and its spin splittings have had only one test against measurement (Sakano et al., arXiv:1205.3005)."}, "notes": ["The bands, and so the gap, were made self-consistent with spin–orbit coupling, with no atom moved.", "The crystal has an inversion, which with time reversal keeps every level twofold, so no band's spins are split.", "The remaining notes are on the crystal's structure and ground state.", "The gap in r²SCAN is typically 20 to 30% too narrow, by our tests."], "structure": {"cell": {"a": 5.94, "b": 10.328, "c": 9.613}, "sites": [["Sr", "4c", 0.25, 0, 0.0925], ["Sr", "8e", 0.1127, 0.1532, 0.4094], ["Mg", "4d", 0.6576, 0.25, 0.25], ["Ge", "4c", 0.25, 0, 0.7681], ["N", "8e", 0.0152, 0.0839, 0.6641], ["N", "8e", 0.1175, 0.6364, 0.6284]], "relaxed_in": "r²SCAN", "starting_structure": "a measured one from the Crystallography Open Database"}, "values": {"r²SCAN_gap_without_the_coupling_eV": 1.98, "r²SCAN_gap_with_the_coupling_eV": 1.98, "valence_top_at": "Γ", "conduction_bottom_at": "Γ", "valence_spin_splitting_meV": 0, "valence_spin_splitting_coefficient_α_eV_Å": 0, "conduction_spin_splitting_meV": 0, "conduction_spin_splitting_coefficient_α_eV_Å": 0}, "ground_state": {"method": "r²SCAN", "program": "dft", "energy_above_hull_meV_per_atom": 0, "magnetic_order": "none"}, "notes_on_the_results": {"notes": ["Without the coupling, neither edge is a threefold level that lies clear of the other bands, so no split-off energy is given."]}, "run_times": {"this_property": ["r²SCAN+SOC single point with band energies (36 atoms, 16 k-points, with a search for the band edges over many further k-points): 41 s on 16 vCPUs (AMD EPYC)."]}}